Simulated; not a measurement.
{"formula": "YTiPt6", "space_group": "P4/mmm", "property": "phonon-limited electrical resistivity", "method": {"name": "Harmonic phonons and their coupling to the electrons by linear response in PBEsol, with spin–orbit coupling, and then the Boltzmann equation, whose result our own script scales to the converged plasma energy", "program": "dft", "known_error": "In our tests on 16 heavy metals it gave 0.6 to 1.3 times the measured resistivities, and typically 0.85 times."}, "notes": ["The mesh of phonons stands for a supercell 11 Å wide. The electrons' smearing of 0.4 eV, with which the phonons were calculated, can hide a weak charge-density wave. For the sums over the Fermi surface, the phonons and their coupling were interpolated onto a much denser mesh.", "The resistivity that is given without an axis is the inverse of the conductivity's mean over directions, the mean free path is a mean too, and the plasma energy a root mean square.", "In our tests on 19 superconductors, which were without spin–orbit coupling, λ in PBEsol missed the value inferred from experiment by a factor of 1.4 on average.", "It's in PBEsol since we don't run r²SCAN's linear response with spin–orbit coupling."], "caution": "Some of these results are doubtful; see the notes after them.", "structure": {"cell": {"a": 4.009, "c": 8.015}, "sites": [["Y", "1a", 0, 0, 0], ["Ti", "1b", 0, 0, 0.5], ["Pt", "1c", 0.5, 0.5, 0], ["Pt", "1d", 0.5, 0.5, 0.5], ["Pt", "4i", 0, 0.5, 0.2664]], "relaxed_in": "r²SCAN", "starting_structure": "a calculated one from the Alexandria database"}, "values": {"resistivity_300K_microohm_cm": 22, "resistivity_by_axis_300K_microohm_cm": {"a": 20, "c": 25}, "resistivity_rise_300K_percent_per_K": 0.35, "resistivity_77K_microohm_cm": 3.9, "resistivity_of_8nm_wire_along_best_of_three_axes_300K_microohm_cm": 34, "current_weighted_mean_free_path_300K_nm": 12, "drude_lifetime_300K_fs": 22, "electronic_thermal_conductivity_by_wiedemann_franz_300K_W_per_m_K": 34, "plasma_energy_eV": 3.2, "plasma_energy_by_axis_eV": {"a": 3.3, "c": 3.0}, "root_mean_square_fermi_speed_1e6_m_per_s": 0.37, "states_of_both_spins_at_fermi_level_per_eV_per_atom": 0.45, "electron_phonon_coupling_lambda": 0.17, "transport_electron_phonon_coupling": 0.18, "phonon_energy_below_which_half_of_the_transport_coupling_lies_meV": 14, "phonon_energy_below_which_half_of_the_resistivity_at_77K_lies_meV": 13}, "ground_state": {"method": "r²SCAN", "program": "dft", "energy_above_hull_meV_per_atom": 0, "magnetic_order": "none"}, "notes_on_the_results": {"notes": ["The values aren't for the structure given, but for the one to which it relaxes again in PBEsol without spin–orbit coupling, where its volume is 2.0% smaller.", "In μΩ cm, the resistivity is 1207 times the transport coupling, λ_tr, over the square of the plasma energy in eV, times 0.97 for how fully 300 K excites the phonons, and times 1.08 for the rest: the current favours the states that scatter least, and the bands change within kT of the Fermi level. The rise with temperature and the value at 77 K are by Ziman's formula, which at 77 K lay 10 to 80% above the full Boltzmann equation in our tests.", "The wire is a square one along a, the best of three directions at right angles, whose walls scatter every electron diffusely. Wires in other directions may differ: in our two tests on cubic metals, they gave up to 7% more in NiAl, and about twice as much in ReO₃.", "The mean free path isn't scaled to the converged plasma energy, and its convergence with the mesh for the Fermi surface wasn't checked. With an eighth of the points on the mesh for the Fermi surface, the resistivity comes out within 1%, and the wire's differs by under 1%. The density of states on the mesh for the Fermi surface is 4% below the converged one, so λ is probably about as much too low. The figure that is given for the states at the Fermi level is the converged one, and not the mesh's. The phonons' own mesh wasn't refined. At q = (0, 0, 0.5), q = (0.5, 0, 0.5) and q = (0.5, 0.5, 0.5) in the reciprocal axes of the cell that is given, where a distortion would double the primitive cell, the phonons are merely interpolated, so an instability there could be missed."]}, "run_times": {"this_property": ["PBEsol single point, 2 runs (8 atoms): 6 s (64 k-points) and 15 s (810 k-points) on 4 vCPUs (Intel Xeon).", "PBEsol relaxation (8 atoms, 294 k-points, 5 steps): 18 s on 4 vCPUs (Intel Xeon).", "PBEsol+SOC DFPT electron–phonon coupling with its ground state, Boltzmann resistivity and Eliashberg equations (8 atoms, 216 k-points, 8-point q-mesh, 4,096-point fine k- and q-mesh): 79 min on 60 vCPUs (Intel Xeon).", "Together these used 79 vCPU-hours."]}}